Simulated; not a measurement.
{"material": "amorphous Sc₀.₇Sn₀.₃O₁.₆₅ on Si", "family": "amorphous insulators on silicon, germanium and other cubic channels", "design": {"channel": "Si", "host": "Sc", "guest": "Sn", "share": 0.3, "nitrogen": 0}, "what": "one cell of amorphous Sc₀.₇Sn₀.₃O₁.₆₅", "formula": "Sc28Sn12O66", "method": "Quenched from the melt with the learned potential PET-MAD, which also gave the vibrations, and relaxed with its cell in r²SCAN (our DFT code). The gap with vibrations is from one snapshot, so its difference from the gap at rest is noisy. A gap is at Γ. It passes over one filled level for every 20 anions, and up to as many empty ones that are spread over fewer than ten atoms. Our DFT code is version 0.2.0, and VASP is version 6.6.1, in our patched build r10. PET-MAD gives forces in two ways, as the gradient of its energy and by a quicker direct prediction, which needn't agree with it. This cell was quenched with the gradient, and the glasses in the method's own check against measurements with the direct forces. The optical permittivity is from r²SCAN in VASP.", "check_against_measurements": {"summary": "This method failed its check, against internal photoemission from one group on 12 channels and photoemission from seven groups on silicon. Between channels, a change in the insulator's conduction edge over the channel's valence edge was 0.68 eV off (root mean square), where 0.5 was allowed and predicting no change gives 0.70. A change of insulator was 0.69 eV off for electrons, against 0.64, and 0.87 for holes, against 0.92. Without silica, both were about twice as far off as predicting no change. Against internal photoemission, the conduction edges of insulators other than silica lay 0.5 eV too low on silicon, on average, and 0.5 eV too high on germanium. Barriers for holes were 0.7 eV too high on average, and Al₂O₃'s and HfO₂'s on silicon 0.9 to 2.3 eV too high. Nine of the alloy channels weren't compared, SiGe among them. The channel's gap, which the barrier for electrons subtracts, is unchecked, as are the density, the permittivity and the bonds.", "properties": {}}, "caveats": ["By our own rule, a cell is partly crystallised if its cations' strongest Bragg peak is over half a perfect crystal's. Glassy ones have 0.15 to 0.4 of it, and some lie between.", "The hybrid's gaps of these glasses can miss those of real films by about 2 eV either way. Silica's is 9.9 eV against a measured 8.9 (Afanas'ev and Stesmans, 2000)."], "quench_ps": 14.1, "partly_crystallised": false, "density_g_cm3": 4.648, "optical_permittivity_zz": 4.145, "gap_ev": {"r2scan": 3.551, "hse06": 4.591, "dielectric_dependent_pbe0": 5.253, "dielectric_dependent_pbe0_with_vibrations": 5.027}, "cations": {"Sc": {"anions_around": 6.071, "median_bond_angstrom": 2.122}, "Sn": {"anions_around": 5.75, "median_bond_angstrom": 2.061}}, "largest_force_left_ev_angstrom": 0.036, "structure_from_learned_potential": {"lattice_angstrom": [[11.034, 0.0, 0.0], [0.0, 11.034, 0.0], [0.0, 0.0, 11.034]], "sites_fractional": [["O", 0.4905, 0.0315, 0.8104], ["O", 0.2695, 0.876, 0.3438], ["O", 0.6563, 0.9338, 0.6461], ["O", 0.9939, 0.7695, 0.3454], ["O", 0.2115, 0.0907, 0.8519], ["O", 0.2345, 0.1632, 0.1223], ["Sn", 0.3799, 0.2633, 0.1637], ["Sn", 0.3583, 0.7272, 0.3082], ["Sc", 0.757, 0.6387, 0.6048], ["O", 0.8454, 0.3126, 0.0238], ["Sc", 0.0019, 0.3805, 0.6181], ["O", 0.6657, 0.4805, 0.5667], ["O", 0.836, 0.6153, 0.7802], ["Sn", 0.5158, 0.5003, 0.6671], ["Sn", 0.9629, 0.7285, 0.1707], ["O", 0.9748, 0.8474, 0.8178], ["Sc", 0.8646, 0.8564, 0.4357], ["Sn", 0.3194, 0.9907, 0.4892], ["O", 0.7931, 0.278, 0.2606], ["O", 0.1393, 0.234, 0.5904], ["Sc", 0.684, 0.6281, 0.8933], ["Sc", 0.5978, 0.1369, 0.7091], ["Sc", 0.135, 0.0779, 0.6858], ["O", 0.522, 0.1946, 0.2489], ["O", 0.1478, 0.435, 0.4751], ["O", 0.9866, 0.0801, 0.7697], ["Sc", 0.0435, 0.5966, 0.4195], ["O", 0.9207, 0.2849, 0.4773], ["O", 0.7096, 0.5023, 0.2919], ["O", 0.4501, 0.5587, 0.28], ["Sc", 0.4881, 0.2228, 0.4335], ["O", 0.3941, 0.2229, 0.9778], ["O", 0.1886, 0.7134, 0.7958], ["O", 0.3813, 0.1491, 0.5782], ["Sn", 0.8226, 0.1361, 0.4191], ["O", 0.0751, 0.3316, 0.2298], ["Sc", 0.7779, 0.8876, 0.023], ["O", 0.5798, 0.6501, 0.0804], ["O", 0.3399, 0.5454, 0.6878], ["Sc", 0.3585, 0.0261, 0.9389], ["O", 0.7093, 0.7388, 0.4454], ["O", 0.9072, 0.0104, 0.5256], ["O", 0.8785, 0.7847, 0.606], ["Sn", 0.4288, 0.5503, 0.0939], ["Sc", 0.5333, 0.8576, 0.7617], ["Sc", 0.7694, 0.4019, 0.433], ["Sc", 0.8501, 0.9653, 0.704], ["O", 0.0983, 0.6615, 0.0615], ["O", 0.2397, 0.3381, 0.8049], ["O", 0.0487, 0.5218, 0.749], ["Sn", 0.0072, 0.7019, 0.7203], ["O", 0.7837, 0.7523, 0.1771], ["Sc", 0.9226, 0.4632, 0.8908], ["Sc", 0.5879, 0.879, 0.4854], ["O", 0.7924, 0.5357, 0.0056], ["O", 0.1918, 0.9237, 0.0278], ["O", 0.5252, 0.8112, 0.2995], ["O", 0.4879, 0.31, 0.725], ["O", 0.6576, 0.2144, 0.8756], ["O", 0.9004, 0.5232, 0.5172], ["O", 0.0214, 0.1567, 0.0087], ["O", 0.2016, 0.9266, 0.6108], ["Sc", 0.2195, 0.5172, 0.8255], ["Sc", 0.1808, 0.2459, 0.9553], ["O", 0.4305, 0.3957, 0.5208], ["O", 0.3321, 0.5848, 0.9472], ["O", 0.2942, 0.421, 0.1169], ["O", 0.5384, 0.392, 0.0825], ["Sn", 0.9415, 0.228, 0.1573], ["O", 0.7707, 0.1308, 0.6964], ["Sc", 0.7299, 0.4161, 0.1329], ["Sn", 0.526, 0.3243, 0.9057], ["O", 0.9726, 0.1164, 0.2995], ["Sn", 0.1193, 0.4922, 0.1467], ["O", 0.9688, 0.5534, 0.236], ["O", 0.6376, 0.9523, 0.1026], ["O", 0.4074, 0.9842, 0.1302], ["O", 0.4873, 0.0268, 0.4187], ["Sc", 0.0276, 0.9816, 0.9369], ["O", 0.1094, 0.6873, 0.5651], ["O", 0.8293, 0.0121, 0.9125], ["Sc", 0.2419, 0.7552, 0.9706], ["O", 0.3534, 0.7296, 0.1268], ["Sc", 0.2341, 0.996, 0.1969], ["O", 0.3254, 0.308, 0.3375], ["O", 0.7227, 0.9845, 0.367], ["O", 0.5936, 0.6728, 0.7013], ["O", 0.2198, 0.094, 0.3714], ["O", 0.9549, 0.887, 0.0828], ["Sc", 0.6556, 0.6727, 0.2717], ["Sc", 0.5607, 0.0145, 0.2466], ["Sc", 0.3107, 0.3052, 0.6438], ["Sc", 0.5109, 0.8264, 0.0552], ["O", 0.5658, 0.4922, 0.8506], ["Sc", 0.2746, 0.7341, 0.6256], ["O", 0.6667, 0.2325, 0.4737], ["O", 0.0876, 0.4215, 0.9787], ["O", 0.6492, 0.807, 0.9093], ["O", 0.4284, 0.8528, 0.5878], ["O", 0.2051, 0.5873, 0.2919], ["Sn", 0.3163, 0.4802, 0.4033], ["Sc", 0.1143, 0.2396, 0.3936], ["O", 0.4006, 0.8416, 0.9078], ["Sc", 0.8411, 0.188, 0.8576], ["O", 0.3498, 0.6494, 0.4738], ["O", 0.9082, 0.3363, 0.7679]]}, "structure_after_r2scan": {"lattice_angstrom": [[11.048, -0.015, 0.173], [-0.015, 11.245, 0.042], [0.173, 0.042, 10.756]], "sites_fractional": [["O", 0.501, 0.0356, 0.8006], ["O", 0.2796, 0.8792, 0.3399], ["O", 0.6649, 0.9314, 0.6329], ["O", 0.9942, 0.7747, 0.3499], ["O", 0.2371, 0.1235, 0.8394], ["O", 0.2344, 0.17, 0.1419], ["Sn", 0.3809, 0.2732, 0.1666], ["Sn", 0.3635, 0.7281, 0.3077], ["Sc", 0.7545, 0.6371, 0.6023], ["O", 0.8437, 0.3016, 0.0322], ["Sc", 0.0069, 0.3803, 0.618], ["O", 0.6642, 0.4797, 0.5714], ["O", 0.8276, 0.6049, 0.7788], ["Sn", 0.5026, 0.5021, 0.6613], ["Sn", 0.9687, 0.735, 0.1721], ["O", 0.9339, 0.8222, 0.8577], ["Sc", 0.8653, 0.859, 0.4409], ["Sn", 0.3332, 0.9866, 0.4883], ["O", 0.7909, 0.2666, 0.2723], ["O", 0.1365, 0.2294, 0.5931], ["Sc", 0.6731, 0.6233, 0.8917], ["Sc", 0.6097, 0.1429, 0.6959], ["Sc", 0.0816, 0.0529, 0.5959], ["O", 0.5268, 0.2116, 0.2493], ["O", 0.1387, 0.4387, 0.4758], ["O", 0.0108, 0.0281, 0.7567], ["Sc", 0.0417, 0.6007, 0.4234], ["O", 0.9141, 0.2849, 0.4893], ["O", 0.7057, 0.4936, 0.2905], ["O", 0.4433, 0.5572, 0.2758], ["Sc", 0.4878, 0.2343, 0.4417], ["O", 0.3992, 0.22, 0.9837], ["O", 0.1732, 0.7252, 0.8015], ["O", 0.3964, 0.1386, 0.573], ["Sn", 0.823, 0.1394, 0.4235], ["O", 0.0686, 0.3392, 0.2311], ["Sc", 0.7925, 0.8742, 0.0111], ["O", 0.5752, 0.6516, 0.0718], ["O", 0.3376, 0.5717, 0.6908], ["Sc", 0.3661, 0.0318, 0.9305], ["O", 0.7199, 0.739, 0.4355], ["O", 0.9172, 0.0121, 0.5262], ["O", 0.8761, 0.7878, 0.6163], ["Sn", 0.4238, 0.5533, 0.0881], ["Sc", 0.5377, 0.8578, 0.7529], ["Sc", 0.7721, 0.4033, 0.4392], ["Sc", 0.8425, 0.9538, 0.723], ["O", 0.1037, 0.6687, 0.0637], ["O", 0.2501, 0.3562, 0.8196], ["O", 0.0429, 0.5244, 0.7533], ["Sn", 0.9952, 0.7015, 0.7344], ["O", 0.7906, 0.7341, 0.1496], ["Sc", 0.9153, 0.4578, 0.8944], ["Sc", 0.5947, 0.8804, 0.4685], ["O", 0.7666, 0.5094, 0.0001], ["O", 0.2002, 0.9376, 0.0207], ["O", 0.5334, 0.7996, 0.2942], ["O", 0.4809, 0.3023, 0.7203], ["O", 0.66, 0.2275, 0.8711], ["O", 0.8964, 0.5228, 0.5168], ["O", 0.0291, 0.1576, 0.005], ["O", 0.2057, 0.9243, 0.6065], ["Sc", 0.214, 0.5265, 0.8247], ["Sc", 0.1859, 0.2559, 0.966], ["O", 0.4361, 0.4065, 0.5134], ["O", 0.3237, 0.5957, 0.9478], ["O", 0.2892, 0.4209, 0.1104], ["O", 0.5279, 0.3947, 0.0809], ["Sn", 0.9462, 0.2265, 0.1614], ["O", 0.7835, 0.1219, 0.7026], ["Sc", 0.7143, 0.3956, 0.1363], ["Sn", 0.5206, 0.3266, 0.899], ["O", 0.9809, 0.1227, 0.3065], ["Sn", 0.1166, 0.4989, 0.1494], ["O", 0.968, 0.5635, 0.242], ["O", 0.6504, 0.9424, 0.1011], ["O", 0.4168, 0.994, 0.1255], ["O", 0.4933, 0.0236, 0.3998], ["Sc", 0.0328, 0.983, 0.938], ["O", 0.1008, 0.6905, 0.5721], ["O", 0.8379, 0.0194, 0.9189], ["Sc", 0.2462, 0.7637, 0.9702], ["O", 0.3561, 0.738, 0.1248], ["Sc", 0.2397, 0.9994, 0.1981], ["O", 0.3157, 0.3106, 0.3433], ["O", 0.7333, 0.9883, 0.3663], ["O", 0.5911, 0.6715, 0.6968], ["O", 0.2087, 0.0862, 0.3938], ["O", 0.9607, 0.898, 0.0974], ["Sc", 0.6628, 0.6649, 0.2615], ["Sc", 0.5703, 0.0344, 0.2303], ["Sc", 0.2943, 0.2313, 0.6998], ["Sc", 0.5174, 0.8303, 0.0525], ["O", 0.5473, 0.4939, 0.8466], ["Sc", 0.2668, 0.7407, 0.6266], ["O", 0.6618, 0.2216, 0.496], ["O", 0.0782, 0.4278, 0.9839], ["O", 0.6537, 0.8069, 0.8988], ["O", 0.4347, 0.8536, 0.5811], ["O", 0.2038, 0.5866, 0.2929], ["Sn", 0.3105, 0.4837, 0.4112], ["Sc", 0.1311, 0.2483, 0.388], ["O", 0.4053, 0.8476, 0.9015], ["Sc", 0.8373, 0.19, 0.8663], ["O", 0.3414, 0.653, 0.4738], ["O", 0.921, 0.3264, 0.7753]]}, "run_times": ["r²SCAN and HSE06 on the channel's crystal in our DFT code (8 atoms): 26 s on 16 vCPUs (Intel Xeon).", "melt and quench of the insulator on the channel with PET-MAD, 10 runs (218 atoms): 755 to 2,742 s each on 16 vCPUs (AMD EPYC, Intel Xeon).", "r²SCAN relaxation of the stack in our DFT code, 10 runs (218 atoms): 132 to 396 s each on 16 vCPUs (AMD EPYC, Intel Xeon).", "melt, quench and vibrations of the glass with PET-MAD, on its energy's gradient, 6 runs (106 atoms): 4,299 to 4,426 s each on 4 vCPUs (AMD EPYC).", "r²SCAN relaxation of the glass in our DFT code, 6 runs (106 atoms): 90 to 235 s each on 16 vCPUs (AMD EPYC).", "levels of the glass in our DFT code, once with HSE06 and twice with dielectric-dependent PBE0, 6 runs (106 atoms): 251 to 629 s each on 16 vCPUs (AMD EPYC, Intel Xeon)."]}